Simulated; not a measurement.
{"formula": "La6CoNiIn2", "space_group": "P-1", "property": "plasma frequency and Fermi velocity", "method": {"name": "r²SCAN", "program": "The DFT code and BoltzTraP2 26.3.1", "known_error": "In our tests on 28 metals, its plasma frequencies missed the measured ones by 13% in the median and were mostly too high, most of all in the magnets Fe and FeSn, at 1.7 and 2.6 times the measured."}, "notes": ["BoltzTraP2 interpolated the bands from 2756 irreducible k-points. The sums over the Fermi surface are at 300 K, without spin–orbit coupling. The plasma frequency is Drude's, unscreened. All electrons are taken to have one mean free path λ, which isn't calculated. Correlations that make electrons heavier are left out.", "The remaining notes are on the crystal's structure and ground state.", "r²SCAN puts the magnetic metals Cr, Fe and Co too low in energy beside many of their compounds, so one that has been made can seem unstable, most of all where that element is among its competing phases."], "values": {"plasma_frequency_eV": 2.59, "rms_fermi_velocity_1e5_m_per_s": 3.19, "resistivity_times_mean_free_path_1e-16_ohm_m2": 25.2, "lowest_plasma_frequency_eV": 2.05, "highest_plasma_frequency_eV": 2.88, "resistivity_times_mean_free_path_along_best_axis_1e-16_ohm_m2": 21.3, "resistivity_times_mean_free_path_along_worst_axis_1e-16_ohm_m2": 36.3}, "structure": {"cell": {"a": 7.487, "b": 7.494, "c": 7.665, "alpha": 59.58, "beta": 61.19, "gamma": 89.86}, "sites": [["La", "2i", 0.1962, 0.7163, 0.0489], ["La", "2i", 0.2618, 0.2143, 0.4797], ["La", "2i", 0.2792, 0.2415, 0.9566], ["Co", "1a", 0, 0, 0], ["Ni", "1e", 0.5, 0.5, 0], ["In", "2i", 0.2537, 0.7465, 0.4959]], "relaxed_in": "r²SCAN", "starting_structure": "a calculated one from the Alexandria database"}, "ground_state": {"method": "r²SCAN", "program": "dft", "energy_above_hull_meV_per_atom": 58, "magnetic_order": "none"}, "notes_on_the_results": {"notes": ["The plasma frequency is 2.88 eV at 12° from a, 2.75 at 10° from b and 2.05 at 6° from the normal to the ab plane, with a root mean square of 2.59. On their own k-mesh, these sums have 0.78 states per eV and atom at the Fermi level.", "The resistivity times λ is 21.3 × 10⁻¹⁶ Ω m² at 16° from [1−10], 22.4 at 15° from [110] and 36.3 at 6° from the normal to the ab plane, with a harmonic mean of 25.2."]}, "run_times": {"this_property": ["r²SCAN single point with band energies, 8 runs (10 atoms, 180 k-points): from 23 s (bands at 320 k-points) to 85 s (bands at 1,378 k-points) on 16 vCPUs (AMD EPYC), summing to 6.2 min.", "BoltzTraP2, band interpolation and Boltzmann transport, 4 runs (10 atoms, 8 bands): from 3 s (128 irreducible k-points) to 32 s (2,756 irreducible k-points) on 4 vCPUs (Intel Xeon), summing to 45 s.", "Together these used 1.7 vCPU-hours."]}}